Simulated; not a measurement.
{"formula": "ZrRhCuAl", "space_group": "F-43m", "property": "plasma frequency and Fermi velocity", "method": {"name": "r²SCAN", "program": "The DFT code and BoltzTraP2 26.3.1", "known_error": "In our tests on 28 metals, its plasma frequencies missed the measured ones by 13% in the median and were mostly too high, most of all in the magnets Fe and FeSn, at 1.7 and 2.6 times the measured."}, "notes": ["BoltzTraP2 interpolated the bands from 120 irreducible k-points. The sums over the Fermi surface are at 300 K, without spin–orbit coupling. The plasma frequency is Drude's, unscreened. All electrons are taken to have one mean free path λ, which isn't calculated. Correlations that make electrons heavier are left out."], "structure": {"cell": {"a": 6.272}, "sites": [["Zr", "4a", 0, 0, 0], ["Rh", "4c", 0.25, 0.25, 0.25], ["Cu", "4d", 0.75, 0.75, 0.75], ["Al", "4b", 0.5, 0.5, 0.5]], "relaxed_in": "r²SCAN", "starting_structure": "a calculated one from the Open Quantum Materials Database"}, "values": {"plasma_frequency_eV": 4.28, "rms_fermi_velocity_1e5_m_per_s": 4.13, "resistivity_times_mean_free_path_1e-16_ohm_m2": 11.2}, "ground_state": {"method": "r²SCAN", "program": "dft", "energy_above_hull_meV_per_atom": 61, "magnetic_order": "none"}, "notes_on_the_results": {"notes": ["On their own k-mesh, these sums have 0.64 states per eV and atom at the Fermi level."]}, "run_times": {"this_property": ["r²SCAN single point with band energies, 3 runs (4 atoms, 9×9×9 k-mesh): from 6 s (bands at 56 k-points) to 15 s (bands at 320 k-points) on 4 vCPUs (AMD EPYC), summing to 30 s.", "BoltzTraP2, band interpolation and Boltzmann transport, 2 runs (4 atoms, 3 bands): 4 s (56 irreducible k-points) and 4 s (120 irreducible k-points) on 4 vCPUs (AMD EPYC).", "Together these used 2.5 vCPU-minutes."]}}